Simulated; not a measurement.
{"material": "amorphous SiO₂/largely crystalline HfO₂ with an oxide layer of 75% Y and 25% Gd", "family": "dipole layers between amorphous silica and largely crystalline hafnia", "design": {"dopant": "Y", "codopant": "Gd", "share": 25}, "added_cations_1e14_per_cm2": {"Gd": 1.81, "Y": 5.44}, "method": "Learned potentials made this structure. NEP89 quenched the two films, and PET-MAD relaxed them, and then, with every mass set to 25 u, melted the middle of the stack at 5000 K, held it at 3200 K for 4.5 ps, cooled it to 1400 K in 9 ps and then to 100 K, and relaxed it. r²SCAN in VASP at 420 eV (PAW, Γ point, dipole correction) then relaxed it for up to 12 steps, towards 0.12 eV/Å. Atoms tagged 0 stayed where the potentials put them, and those tagged 2 moved as one body. A threshold shift is the vacuum step of a blank, which is the same stack with a layer of HfO₂, less this stack's. The learned potential is poor for open 4f shells, so it melted Y in place of Gd, and only the DFT relaxation tells the two apart. There Gd is trivalent, with its 4f electrons held in the core, so their levels are left out of the gap. Our DFT code has no PAW file of Eu, Gd or Yb with 4f in the core, so VASP calculated these cells. The undoped ones are our DFT code's.", "check_against_measurements": "This method missed its check: for six elements, differences between mean shifts were 0.32 V off, where 0.25 was allowed and predicting no change gives 0.44. That supports a large change's direction, and not its size. The other quantities are unchecked. Measured with Gd alone, in other stacks: about −0.35 V from a cap of unknown dose, though +0.11 V without the gate's silicon overlayer (Caraveo-Frescas et al., Applied Physics Letters, 2012). Measured with Y alone, in other stacks: −0.14 V for 0.1 nm of its oxide, and −0.22 V for 0.7 nm (Zheng et al., IEEE Transactions on Electron Devices, 2022).", "limits": "There is no silicon channel, gate metal or fixed charge, and the layer was put at the interface by hand. The potentials have no explicit long-range electrostatics. PET-MAD's energies favour large dipoles more than r²SCAN's do, so it probably exaggerates differences between layers. The slab's free faces can set its gap. The melt's height is fixed by an assumed volume for each oxide, which the added thickness mostly repeats.", "note": "This is one small glass. Its step scatters from glass to glass by 0.6 to 1.2 V, depending on the layer, so only the mean of many is a prediction. A state's shares are of its weight inside VASP's PAW spheres, and another division would give other shares.", "zero_of_the_shifts": "The blank only adds HfO₂ to HfO₂, which should shift nothing, yet its vacuum step lies 0.26 ± 0.05 V from that of the stack with no layer, for an unknown cause. So the zero of these shifts is unsure by about that much, and those from the blank were mostly more negative than the measured ones.", "threshold_shift_of_all_cells_V": {"mean": -0.417, "standard_error": 0.066, "cells": 128, "mean_from_the_stack_with_no_layer": -0.152}, "r2SCAN": {"vacuum_step_hafnia_less_silica_eV": 0.538, "slab_gap_eV": 2.359, "highest_filled_state_shares": {"O": 0.91, "Si": 0.0, "Hf": 0.01, "Y": 0.07, "Gd": 0.01}, "lowest_empty_state_shares": {"O": 0.54, "Si": 0.46, "Hf": 0.0, "Y": 0.0, "Gd": 0.0}, "threshold_shift_V": -2.363, "largest_force_left_eV_per_angstrom": 0.097, "dopants": {"Gd": {"effective_coordination_number": 5.34, "oxygen_bond_angstrom": 2.284, "share_of_its_oxygens_on_Si": 0.55, "share_of_its_oxygens_on_Hf": 0.36}, "Y": {"effective_coordination_number": 5.14, "oxygen_bond_angstrom": 2.238, "share_of_its_oxygens_on_Si": 0.32, "share_of_its_oxygens_on_Hf": 0.6}}, "Si_O_Si_bridges": 41, "oxygens_on_one_Si": 13, "O_O_bonds": 0}, "structure_from_the_learned_potentials": {"cell_angstrom": [10.5, 10.5, 29.0], "elements": "O Si O O O O O O Si Si O O O Si O O O Si O O Si O O O Si Si O Si Si Si Si O O O O O O Si Si O Si O Si O O O O O Si Si O O O Si O O O Si O O Si O Si O O Si Si O O O O O Hf O O O Hf O O O O O O O O O Hf O Hf O O O O O O O Hf O O O O O Hf O Hf O O O Hf O Hf Hf Hf O O O Hf O Hf Hf O O O Hf Hf O Hf O Hf O O Hf O O O Hf O Hf Hf Hf O Hf O O Y Gd O O Y O O O Y O O O Y O O O Y Gd Y O", "tags": "11000011000111110101000110110001100010001001010111000100100101010110100021211122221122221212212211122111121222221212111121122122212211111212211111111111111111111111", "positions_angstrom": [[8.246, 4.443, 11.97], [0.463, 1.496, 8.964], [7.84, 9.416, 5.637], [8.157, 5.403, 7.426], [1.144, 0.239, 5.884], [3.814, 4.537, 5.624], [7.021, 8.866, 10.207], [7.179, 0.887, 9.377], [5.002, 1.686, 6.159], [2.759, 5.348, 6.587], [5.724, 2.92, 5.413], [6.054, 1.375, 12.374], [4.937, 0.018, 10.248], [7.025, 8.281, 11.748], [8.806, 4.423, 17.726], [5.602, 4.641, 12.793], [7.448, 3.324, 8.934], [9.602, 4.922, 11.378], [1.737, 1.59, 8.006], [5.893, 8.917, 12.669], [8.158, 5.497, 5.798], [0.932, 2.723, 5.686], [3.029, 6.828, 6.005], [9.493, 4.871, 9.72], [10.047, 8.012, 11.669], [9.995, 9.21, 8.689], [10.02, 8.602, 10.145], [2.844, 1.434, 13.171], [6.322, 9.556, 6.203], [4.019, 7.942, 6.621], [8.679, 4.283, 8.476], [5.129, 5.562, 10.028], [1.208, 1.363, 12.834], [1.177, 5.092, 6.486], [6.14, 9.698, 7.821], [0.122, 8.522, 5.641], [0.722, 8.708, 12.54], [4.744, 5.787, 8.483], [5.435, 4.437, 5.868], [9.903, 0.354, 8.739], [5.399, 5.808, 11.665], [5.652, 0.36, 5.542], [0.051, 3.935, 6.263], [4.142, 6.637, 12.32], [9.838, 3.474, 7.658], [5.31, 2.623, 10.168], [8.956, 8.503, 7.677], [0.49, 2.016, 10.409], [0.116, 2.31, 12.044], [6.326, 2.218, 9.0], [4.578, 7.365, 8.057], [5.369, 8.294, 5.789], [9.338, 4.465, 5.31], [9.463, 3.666, 16.398], [8.583, 6.984, 5.398], [2.973, 9.179, 6.53], [0.283, 3.908, 11.969], [1.333, 9.26, 6.487], [5.412, 1.902, 7.704], [3.462, 1.762, 11.698], [9.041, 8.372, 6.055], [8.6, 8.533, 12.285], [1.845, 1.586, 6.386], [10.164, 6.418, 11.678], [5.596, 4.886, 7.43], [4.966, 1.415, 11.206], [6.275, 10.035, 9.41], [3.397, 1.702, 5.976], [3.784, 7.916, 14.892], [3.217, 5.222, 8.169], [0.969, 8.95, 8.044], [6.674, 5.241, 5.169], [6.355, 7.834, 23.405], [9.761, 9.826, 18.198], [10.311, 6.095, 23.778], [1.158, 8.456, 19.35], [9.999, 7.411, 18.994], [8.347, 2.445, 20.154], [2.253, 9.591, 23.825], [5.058, 9.583, 23.774], [2.572, 4.336, 22.001], [10.352, 4.347, 21.815], [6.348, 5.744, 19.755], [5.221, 0.874, 18.951], [2.254, 6.086, 23.819], [7.827, 0.837, 22.014], [6.353, 0.834, 23.401], [7.499, 9.588, 23.831], [1.769, 4.194, 19.863], [10.358, 0.838, 21.818], [8.608, 3.86, 15.076], [10.304, 2.599, 23.769], [2.577, 0.836, 22.01], [2.626, 4.338, 18.014], [5.108, 7.828, 21.816], [7.83, 7.841, 22.02], [1.436, 5.883, 16.986], [3.15, 2.627, 20.137], [5.145, 7.971, 18.828], [5.101, 4.333, 21.808], [2.247, 2.59, 23.82], [5.777, 9.82, 16.363], [3.218, 0.902, 19.022], [8.03, 7.767, 18.292], [4.526, 8.312, 16.729], [10.36, 7.852, 21.825], [0.347, 2.98, 19.448], [7.824, 4.342, 22.008], [3.692, 6.085, 22.292], [7.495, 2.588, 23.82], [8.942, 6.091, 22.304], [1.104, 4.34, 23.398], [2.778, 3.311, 16.115], [5.107, 0.83, 21.813], [3.52, 9.731, 20.266], [5.057, 6.079, 23.77], [6.818, 7.666, 19.881], [7.544, 9.599, 20.289], [3.063, 7.931, 19.516], [9.84, 1.451, 18.633], [5.052, 2.586, 23.767], [0.212, 7.517, 17.021], [3.524, 0.03, 13.596], [1.11, 7.841, 23.408], [1.104, 0.84, 23.403], [3.342, 6.004, 20.175], [3.693, 9.587, 22.297], [7.5, 6.084, 23.829], [8.937, 2.591, 22.295], [2.595, 5.334, 15.403], [10.309, 9.599, 23.789], [3.688, 2.587, 22.29], [1.269, 0.772, 18.386], [3.096, 9.492, 17.731], [5.504, 6.573, 16.469], [6.843, 0.904, 20.004], [0.687, 5.778, 18.957], [6.35, 4.335, 23.396], [1.085, 9.524, 17.301], [8.946, 9.591, 22.309], [2.578, 7.839, 22.013], [7.823, 4.372, 19.43], [3.035, 6.968, 17.645], [8.787, 6.22, 20.205], [6.034, 10.487, 14.201], [7.357, 3.135, 13.411], [0.757, 10.04, 15.474], [9.663, 2.084, 16.812], [9.97, 10.282, 13.828], [4.675, 3.964, 16.198], [2.958, 2.563, 14.285], [6.46, 1.892, 15.024], [5.767, 2.043, 17.02], [3.513, 1.764, 17.167], [8.155, 9.89, 14.842], [6.77, 6.702, 11.625], [4.792, 5.298, 18.211], [9.258, 1.696, 12.624], [7.693, 0.936, 18.175], [0.547, 4.148, 16.287], [3.18, 8.471, 12.978], [4.582, 5.7, 14.661], [7.937, 9.571, 16.958], [6.243, 3.546, 18.56]]}, "structure_after_r2SCAN": {"cell_angstrom": [10.5, 10.5, 29.0], "elements": "O Si O O O O O O Si Si O O O Si O O O Si O O Si O O O Si Si O Si Si Si Si O O O O O O Si Si O Si O Si O O O O O Si Si O O O Si O O O Si O O Si O Si O O Si Si O O O O O Hf O O O Hf O O O O O O O O O Hf O Hf O O O O O O O Hf O O O O O Hf O Hf O O O Hf O Hf Hf Hf O O O Hf O Hf Hf O O O Hf Hf O Hf O Hf O O Hf O O O Hf O Hf Hf Hf O Hf O O Y Gd O O Y O O O Y O O O Y O O O Y Gd Y O", "tags": "11000011000111110101000110110001100010001001010111000100100101010110100021211122221122221212212211122111121222221212111121122122212211111212211111111111111111111111", "positions_angstrom": [[7.969, 4.456, 11.746], [0.406, 1.562, 8.921], [7.84, 9.416, 5.637], [8.157, 5.403, 7.426], [1.144, 0.239, 5.884], [3.814, 4.537, 5.624], [6.798, 8.848, 10.197], [7.085, 0.897, 9.448], [5.002, 1.686, 6.159], [2.759, 5.348, 6.587], [5.724, 2.92, 5.413], [5.796, 1.379, 12.268], [4.739, 0.092, 10.105], [6.799, 8.342, 11.763], [8.313, 4.453, 17.575], [5.317, 4.682, 12.744], [7.448, 3.324, 8.934], [9.386, 4.966, 11.356], [1.737, 1.59, 8.006], [5.622, 9.006, 12.591], [8.158, 5.497, 5.798], [0.932, 2.723, 5.686], [3.029, 6.828, 6.005], [9.485, 4.921, 9.692], [9.835, 8.056, 11.673], [9.995, 9.21, 8.689], [9.921, 8.592, 10.132], [2.569, 1.52, 13.045], [6.322, 9.556, 6.203], [4.019, 7.942, 6.621], [8.679, 4.283, 8.476], [5.118, 5.585, 10.012], [0.95, 1.384, 12.684], [1.177, 5.092, 6.486], [6.14, 9.698, 7.821], [0.122, 8.522, 5.641], [0.502, 8.761, 12.531], [4.744, 5.787, 8.483], [5.435, 4.437, 5.868], [9.903, 0.354, 8.739], [5.207, 5.876, 11.652], [5.652, 0.36, 5.542], [0.051, 3.935, 6.263], [3.901, 6.725, 12.158], [9.838, 3.474, 7.658], [5.194, 2.691, 10.104], [8.956, 8.503, 7.677], [0.288, 2.193, 10.315], [-0.138, 2.369, 11.959], [6.289, 2.251, 9.022], [4.578, 7.365, 8.057], [5.369, 8.294, 5.789], [9.338, 4.465, 5.31], [9.045, 3.716, 16.283], [8.583, 6.984, 5.398], [2.973, 9.179, 6.53], [0.033, 3.97, 12.02], [1.333, 9.26, 6.487], [5.412, 1.902, 7.704], [3.226, 1.843, 11.568], [9.041, 8.372, 6.055], [8.388, 8.631, 12.239], [1.845, 1.586, 6.386], [9.882, 6.465, 11.727], [5.596, 4.886, 7.43], [4.731, 1.473, 11.094], [6.142, 10.067, 9.407], [3.397, 1.702, 5.976], [3.415, 7.988, 14.749], [3.217, 5.222, 8.169], [0.969, 8.95, 8.044], [6.674, 5.241, 5.169], [5.779, 7.968, 23.197], [9.282, 9.916, 18.091], [9.735, 6.23, 23.571], [0.683, 8.53, 19.16], [9.5, 7.527, 18.827], [7.862, 2.575, 19.984], [1.677, 9.726, 23.618], [4.482, 9.718, 23.567], [1.995, 4.471, 21.794], [9.776, 4.482, 21.607], [5.862, 5.878, 19.565], [4.717, 0.959, 18.767], [1.678, 6.22, 23.612], [7.251, 0.972, 21.806], [5.777, 0.969, 23.194], [6.923, 9.722, 23.624], [1.248, 4.334, 19.685], [9.782, 0.973, 21.61], [8.254, 3.928, 14.921], [9.727, 2.733, 23.561], [2.001, 0.971, 21.803], [2.119, 4.458, 17.849], [4.532, 7.963, 21.609], [7.254, 7.976, 21.813], [0.968, 6.004, 16.829], [2.643, 2.767, 19.949], [4.642, 8.117, 18.678], [4.525, 4.468, 21.601], [1.671, 2.725, 23.613], [5.337, 9.892, 16.237], [2.719, 1.031, 18.883], [7.536, 7.887, 18.125], [4.073, 8.405, 16.617], [9.784, 7.987, 21.618], [-0.133, 3.092, 19.265], [7.248, 4.477, 21.801], [3.116, 6.22, 22.084], [6.918, 2.722, 23.612], [8.366, 6.226, 22.097], [0.528, 4.474, 23.19], [2.28, 3.416, 15.982], [4.531, 0.964, 21.606], [2.969, 9.859, 20.082], [4.48, 6.214, 23.563], [6.317, 7.794, 19.696], [7.037, 9.733, 20.085], [2.583, 8.051, 19.348], [9.366, 1.547, 18.527], [4.476, 2.721, 23.56], [-0.266, 7.631, 16.862], [3.247, 0.115, 13.463], [0.533, 7.976, 23.201], [0.528, 0.975, 23.195], [2.816, 6.119, 19.988], [3.117, 9.721, 22.089], [6.923, 6.219, 23.622], [8.361, 2.726, 22.087], [2.134, 5.429, 15.261], [9.733, 9.734, 23.582], [3.112, 2.722, 22.083], [0.778, 0.843, 18.299], [2.624, 9.59, 17.564], [5.038, 6.656, 16.403], [6.334, 1.044, 19.81], [0.168, 5.883, 18.772], [5.773, 4.47, 23.189], [0.62, 9.626, 17.202], [8.37, 9.726, 22.101], [2.002, 7.974, 21.806], [7.319, 4.484, 19.275], [2.552, 7.08, 17.479], [8.279, 6.331, 20.011], [5.65, 10.572, 14.126], [7.035, 3.178, 13.284], [0.347, 10.17, 15.376], [9.256, 2.135, 16.681], [9.596, 10.357, 13.738], [4.179, 4.048, 16.12], [2.619, 2.67, 14.144], [6.02, 1.998, 14.916], [5.259, 2.15, 16.887], [2.974, 1.873, 17.024], [7.758, 10.003, 14.708], [6.585, 6.757, 11.743], [4.277, 5.367, 18.11], [8.989, 1.743, 12.483], [7.224, 1.072, 18.02], [0.113, 4.23, 16.164], [2.885, 8.541, 12.849], [4.182, 5.749, 14.585], [7.498, 9.701, 16.834], [5.741, 3.607, 18.481]]}, "run_times": ["melt and quench of 2 cells with the learned potential PET-MAD, 64 runs (164 atoms): 2,762 to 4,802 s each on 4 vCPUs (AMD EPYC, Intel Xeon).", "r²SCAN relaxation in VASP, 128 runs (164 atoms): 996 to 7,577 s each on 16 vCPUs (AMD EPYC, Intel Xeon).", "HSE06 single point in VASP, 4 runs (164 atoms): 1,537 to 2,194 s each on 16 vCPUs (AMD EPYC, Intel Xeon)."]}